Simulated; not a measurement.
{"formula": "Ca2ScMoO6", "space_group": "P2_1/c", "property": "Bader charges", "method": {"name": "r²SCAN+U (U = 2.7 eV on Mo), with Bader's analysis of the density", "program": "our DFT code", "known_error": "In our tests on over 100 crystals, our DFT code's and VASP's mean charges of an element differed by 0.01 e in the median, and by about 0.3 e at most, in perchlorates, where our DFT code's match a calculation with all the electrons."}, "notes": ["A Bader charge is not an oxidation state: in a salt it's usually smaller, and in an alloy it also counts how the atoms share the space.", "Our own script averages the atoms' charges, and gives any maximum of the density on a bond between two like atoms of a non-metal or metalloid to those atoms.", "The remaining notes are on the crystal's structure and ground state.", "The gap in r²SCAN+U may be too narrow, but a U on Mo or W can also open a gap in a crystal that is really a metal.", "r²SCAN+U can choose the wrong magnetic order, or give one to a crystal that really has none.", "A U can give moments to a compound with one d electron that really has none, as it does the metal SrVO₃, and VO₂, whose ions really pair."], "caution": "The crystal's structure or ground state is in some doubt; see the notes after the results.", "values": {"mean_charges_e": {"Ca": 1.6, "Sc": 2.09, "Mo": 2.66, "O": -1.33}, "mean_basin_volumes_Å3": {"Ca": 11.6, "Sc": 8.2, "Mo": 9.2, "O": 13.3}}, "structure": {"cell": {"a": 5.444, "b": 5.632, "c": 9.607, "beta": 125.09}, "sites": [["Ca", "4e", 0.2431, 0.0535, 0.7518], ["Sc", "2a", 0, 0, 0], ["Mo", "2d", 0.5, 0, 0.5], ["O", "4e", 0.1685, 0.1877, 0.455], ["O", "4e", 0.2554, 0.7047, 0.4485], ["O", "4e", 0.3497, 0.0333, 0.2554]], "relaxed_in": "r²SCAN+U (U = 2.7 eV on Mo)", "starting_structure": "a calculated one from the Alexandria database"}, "ground_state": {"method": "r²SCAN+U", "program": "our DFT code", "energy_above_hull_meV_per_atom": 0, "magnetic_order": "ferromagnetic", "kind_of_order_is_decided_in_this_method": false}, "notes_on_the_results": {"notes": ["The remaining notes are on the crystal's structure and ground state.", "The magnetic order is undecided, since the lowest states are too close to rank with confidence.", "The gap depends on the order: in r²SCAN+U and on the same k-points, another state, with opposed spins and no net moment, has a gap that is 0.37 eV wider."]}, "run_times": {"this_property": ["Our DFT code, r²SCAN+U single point with Bader charges (20 atoms, 160 k-points, spin-polarised): 39 s on 16 vCPUs (AMD EPYC)."]}}